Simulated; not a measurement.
{"step": "NO* → N* + O*", "face": "θ-CuAl₂(001)", "about": "Part of a network of reactions for the thermal atomic layer deposition of CuAl2 on itself. The slab was cut from the crystal at rev-vdW-DF2's lattice (a = 6.044, c = 4.870 Å), and is 7.1 Å thick, with its lowest 55% of atoms held and Al outermost. In rev-vdW-DF2 it had the lowest surface energy of 29 endings of 9 low-index faces that aren't polar, each in its smallest cell, at chemical potentials midway between those of the film's equilibria with its two neighbouring solids. In rev-vdW-DF2's tests of this slab with Cl, CO and an adatom, a finer k-mesh than the energies' moved an energy of adsorption by up to 0.07 eV (5.8%), a wider cell (where the site was the same) by 0.02 eV (1.8%), and more held layers by 0.10 eV (8.0%), where the percentages are of those energies' mean size. The film is taken to be this form of the crystal, though it may grow in another, or be amorphous.", "method": "Plane-wave PAW DFT in our DFT code. rev-vdW-DF2 made the structures and vibrations, from starts that learned potentials proposed, and r²SCAN+rVV10, optB88-vdW and RPBE are single points on those structures. optB88-vdW is close kin to rev-vdW-DF2, so their agreement shows little, and RPBE has no dispersion, so it binds large fragments too weakly. A star marks what is adsorbed. Each fragment is alone in its cell on a clean face, where a film that grows is crowded and rough. Energies are electronic, with no zero-point energy unless they say so. The slab is Al64Cu24, with its lowest 48 atoms held, in a cell of 1.46 nm² by 22.5 Å, with a dipole correction. Its k-mesh is 3×3 for structures and 3×3 for energies, which are extrapolated from a Gaussian smearing of 0.2 eV. Each energy had a search for lower electronic states. rev-vdW-DF2's also tested for a magnet, and the other methods have spin only where it found one. Wavenumbers are with the slab held still, so by the reduced mass the stretch of a bond to one of its atoms is too low, by up to about half where that atom is much the lighter. Reactants and products are each at their lowest found, and apart, from runs that aren't among those timed here. Atoms count as bonded within 1.22 times the sum of their covalent radii plus 0.1 Å, and hollows of different stacking aren't told apart.", "search": "The learned potential PET-MAD began 18 scans and 40 guesses with the bonds half made, and refined the lowest, which it also tried at 24 other places. Another learned potential climbed from 32 copies of the lowest tops. DFT tried 4 of the lowest paths, and a lower one may exist. Moves between sites and conformers are taken to be faster than the step. One calculator jumped between all these structures, which is the likely cause of any warning on its trajectory's energy.", "known_errors": ["Against 15 barriers of small molecules on Ru, Rh, Ir and NiAl, derived from measurements (three are those of functionals that match molecular beams, one of them RPBE), the mean absolute error was 0.41 eV (46% of the mean size) in rev-vdW-DF2, 0.50 (55%) in r²SCAN+rVV10, 0.35 (39%) in optB88-vdW and 0.16 (18%) in RPBE. On average rev-vdW-DF2 put the 7 from the gas 0.56 eV (77%) too low, the 5 splittings on the surface 0.29 eV (31%) too low and the 3 recombinations 0.28 eV (22%) too high. In rev-vdW-DF2, 29 differences between them of over 0.2 eV (0.87 on average) were 58% off, and 86% had the right sign. So rev-vdW-DF2 missed our pass mark (0.2 eV and 25%, with differences under 50% off and 85% right in sign). RPBE met it. Trends between faces are barely tested. No measured case had a halogen, a precursor or a large ligand, or was on Mo or a silicide.", "A random 162 steps were searched again on PET-MAD alone, about three times as hard and from another seed. In rev-vdW-DF2 its top was over 0.1 eV lower (about 14% of a typical barrier) in 24, and that much higher in 11. Only 10 of the lower ones were converged saddles that lead to the products, and those were at most 0.5 eV lower.", "As a test of the program alone, VASP made r²SCAN+rVV10 single points on the same structures for 1099 steps of smaller fragments without spin. Its barriers differed from our DFT code's by a mean 0.004 eV (0.6% of their mean size), and by at most 0.03."], "outcome": "The top is a saddle that was converged on DFT's forces, with a negative curvature along its mode. DFT relaxations from its two sides gave the structures before and after it. Those could stop at 0.05 eV/Å, so either may be a shelf and no true minimum.", "top_above_the_reactants_eV": {"rev-vdW-DF2": 0.15, "r²SCAN+rVV10": 0.22, "optB88-vdW": 0.08, "RPBE": 0.23, "range": "0.15 eV, 88% of their mean size (0.14 eV without RPBE)"}, "reaction_energy_eV": {"rev-vdW-DF2": -3.63, "r²SCAN+rVV10": -3.86, "optB88-vdW": -3.76, "RPBE": -3.51, "range": "0.35 eV, 9% of their mean size (0.23 eV without RPBE)", "signs": "agree"}, "rates": {"about": "By transition-state theory, at kT/h over the highest in free energy of the top and the two sides, with no tunnelling, diffusion or count of equivalent paths. Where two fragments meet, a constant is per site, and is to be multiplied by both coverages. The adsorbate's atoms vibrate harmonically on a rigid slab, with imaginary modes and those under 50 cm⁻¹ raised to that, which understates the entropy of what is loosely bound.", "°C": [200, 300, 400], "forward": {"rev-vdW-DF2_zero_point_change_to_the_top_eV": -0.04, "rev-vdW-DF2_prefactor_over_the_top_at_300_°C_per_s": "6.5e+12", "log10_rate_constant_per_s": {"rev-vdW-DF2": [11.6, 11.8, 12.0], "r²SCAN+rVV10": [10.8, 11.2, 11.5], "optB88-vdW": [12.3, 12.4, 12.5], "RPBE": [10.7, 11.1, 11.4], "range": [1.6, 1.3, 1.1], "range_without_RPBE": [1.5, 1.2, 1.0]}}, "backward": {"rev-vdW-DF2_zero_point_change_to_the_top_eV": -0.04, "rev-vdW-DF2_prefactor_over_the_top_at_300_°C_per_s": "1.3e+13", "log10_rate_constant_per_s": {"rev-vdW-DF2": [-26.7, -19.7, -14.8], "r²SCAN+rVV10": [-30.0, -22.4, -17.1], "optB88-vdW": [-27.4, -20.2, -15.2], "RPBE": [-26.3, -19.3, -14.5], "range": [3.7, 3.1, 2.6], "range_without_RPBE": [3.3, 2.7, 2.3]}}}, "in_rev-vdW-DF2": {"apart": {"NO*": "N to 2 Al; O to 1 Al", "N*": "N to 3 Al", "O*": "O to 3 Al"}, "along_the_path": {"before": {"eV_against_the_top_on_the_structures_mesh": -0.01, "parting_N1–O2_Å": 1.57, "bonded": "N to 2 Al; O to 2 Al"}, "top": {"eV_against_the_top_on_the_structures_mesh": 0.0, "parting_N1–O2_Å": 1.61, "bonded": "N to 3 Al; O to 2 Al"}, "after": {"eV_against_the_top_on_the_structures_mesh": -2.95, "parting_N1–O2_Å": 2.96, "bonded": "N to 3 Al; O to 2 Al and 1 Cu"}}, "at_the_top": {"bonds_to_the_slab_Å": {"N1–Al(s)": [1.84, 1.93, 2.4], "O2–Al(s)": [1.82, 1.99]}, "own_bonds_Å": {"N1–O2": 1.61}, "bader_charge_e": -2.59, "bader_charges_e": {"N1": -1.43, "O2": -1.16}, "work_function_eV": {"clean": 4.06, "with_it": 4.21}, "largest_move_of_a_slab_atom_Å": 0.82, "wavenumbers_cm-1": "131 217 334 391 484 623", "structure_Å": "N1 0.00 0.00 1.12; O2 -0.19 -1.58 1.37; Al(s) 1.11 -1.88 0.13; Al(s) 1.50 0.93 0.36; Al(s) -1.42 0.72 0.21; Al(s) -1.69 -2.39 0.34"}}, "doubts": ["Some of these results are doubtful; see the notes after them."], "notes_on_the_results": {"doubts": ["On a rigid slab the saddle has no imaginary mode, so its lowest one is left out of the rates.", "The top moves an atom of the slab by 0.82 Å, so it doesn't simply lie on the face as that was cut."]}, "run_times": ["a search for a fragment's poses with the learned potential PET-MAD (90 atoms): 192 s on 16 vCPUs (AMD EPYC).", "a search for a step's saddles with the learned potential PET-MAD (90 atoms): 998 s on 16 vCPUs (AMD EPYC).", "rev-vdW-DF2 search for a saddle and its ends in our DFT code, with the learned potential PET-MAD choosing the steps, 2 runs (90 atoms): 705 to 1,130 s each on 16 vCPUs (AMD EPYC).", "rev-vdW-DF2 relaxation of a slab in our DFT code (88 atoms): 45 s on 16 vCPUs (AMD EPYC).", "rev-vdW-DF2 single point on a slab in our DFT code, with a search for lower electronic states, 3 runs (88 to 90 atoms): 23 to 221 s each on 16 vCPUs (AMD EPYC).", "r²SCAN+rVV10 single point on a slab in our DFT code, with a search for lower electronic states, 2 runs (88 to 90 atoms): 96 to 185 s each on 16 vCPUs (AMD EPYC).", "optB88-vdW single point on a slab in our DFT code, with a search for lower electronic states, 2 runs (88 to 90 atoms): 29 to 37 s each on 16 vCPUs (AMD EPYC).", "RPBE single point on a slab in our DFT code, with a search for lower electronic states, 2 runs (88 to 90 atoms): 28 to 36 s each on 16 vCPUs (AMD EPYC).", "searches for saddles and their ends with a learned potential, and not DFT (90 atoms): 21 s on one shared H100.", "rev-vdW-DF2 force constants of an adsorbate by finite differences in our DFT code (90 atoms): 296 s on 16 vCPUs (AMD EPYC)."]}